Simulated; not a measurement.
{"formula": "K5Ti3F14", "space_group": "P4/mnc", "property": "band gap and magnetic moments under pressure", "method": {"name": "r²SCAN+U (U = 1.4 eV on Ti), from cells of slightly less and more volume with the shape and atoms relaxed, at 0 K", "program": "dft", "known_error": "In our tests of r²SCAN on nine mostly stiff crystals without moments, the gap's dE/d ln V was on average 1.0 eV from the measured one and its dE/dP 7 meV per GPa, though a soft crystal's error per GPa can be many times that, and those tests say nothing of a magnet's slopes."}, "notes": ["The remaining notes are on the crystal's structure and ground state.", "In our tests on five chlorides and bromides, the gap in r²SCAN with a U was up to 1.5 eV too narrow. We have tested no fluoride, whose gap may be several eV too narrow.", "r²SCAN+U can choose the wrong magnetic order, or give one to a crystal that really has none.", "A U can give moments to a compound with one d electron that really has none, as it does the metal SrVO₃, and VO₂, whose ions really pair."], "caution": "Some of these results are doubtful; see the notes after them.", "structure": {"cell": {"a": 7.744, "c": 11.601}, "sites": [["K", "2a", 0, 0, 0], ["K", "8g", 0.2143, 0.7143, 0.25], ["Ti", "2b", 0, 0, 0.5], ["Ti", "4c", 0, 0.5, 0], ["F", "4e", 0, 0, 0.3336], ["F", "8h", 0.2514, 0.576, 0], ["F", "16i", 0.0458, 0.3206, 0.1147]], "relaxed_in": "r²SCAN+U (U = 1.4 eV on Ti)", "starting_structure": "a calculated one from the Materials Project"}, "values": {"gap_slope_with_pressure_meV_per_GPa": -15.1, "gap_slope_with_log_volume_eV": 0.48, "least_direct_gap_slope_with_log_volume_eV": 0.48, "log_moment_slope_with_log_volume": 0.01, "hydrostatic_bulk_modulus_GPa": 31.8}, "ground_state": {"method": "r²SCAN+U", "program": "dft", "energy_above_hull_meV_per_atom": 0, "band_gap_eV": 1.87, "magnetic_order": "ferromagnetic", "kind_of_order_is_decided_in_this_method": false}, "notes_on_the_results": {"notes": ["With 2% less and more volume (steps of 0.02 in ln V), and the shape and atoms relaxed, in the same magnetic order, the pressure changes by +0.67 and −0.61 GPa, which is a bulk modulus of 31.8 GPa. Each 1% of volume changes a by 0.41% and c by 0.19%.", "The r²SCAN+U gap changes by −10 meV when squeezed and by +9 meV when stretched, so dE/d ln V is 0.48 eV and dE/dP is −15.1 meV per GPa.", "The gap stays direct, so the least direct gap has nearly the same slope.", "The integral of the spin density's size, which is 0.14 μB per atom, changes by −0.02% when squeezed and by +0.03% when stretched, so d ln m/d ln V is 0.01. The net moment doesn't change.", "A slope of under 1 eV in the volume is within the method's error, so even its sign is unsure.", "The remaining notes are on the crystal's structure and ground state.", "The magnetic order is undecided, since the lowest states are too close to rank with confidence."]}, "run_times": {"this_property": ["r²SCAN+U relaxation in a fixed cell, 5 runs (44 atoms, 64 k-points, spin-polarised): from 34 s (1 step) to 3.0 min (4 steps) on 16 vCPUs, summing to 7.3 min.", "r²SCAN+U single point with band energies, 3 runs (44 atoms, 64 k-points, bands at 21 k-points, spin-polarised): 44 s to 1.8 min each on 16 vCPUs, summing to 3.8 min.", "Together these used 3.0 vCPU-hours."]}}